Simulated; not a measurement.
{"material": "amorphous TiZrO₄ on 4H-SiC", "family": "amorphous insulators on GaN and silicon carbide", "design": {"channel": "4H-SiC", "host": "Zr", "guest": "Ti", "share": 0.5, "nitrogen": 0}, "what": "one periodic stack of amorphous TiZrO₄ and 4H-SiC(0001), with two interfaces", "formula": "Ti16Zr16C120H24O76Si120", "method": "Quenched from the melt with the learned potential PET-MAD, and partly relaxed in r²SCAN with the channel's inner planes held. The barriers use this stack's line-up, HSE06 edges for the channel, and dielectric-dependent PBE0 edges for the vibrating glass. The channel is two mirrored halves, whose backs are capped with hydrogen and face each other across a gap.", "check_against_measurements": {"summary": "Barriers for holes were compared with 18 photoemission values from three groups, mostly of simple oxides on GaN. A change of insulator within one group's values was 0.63 eV off, against 1.03 eV for predicting no change, but among the metal oxides alone it was hardly better than predicting no change. Barriers for electrons failed the same check (1.6 eV off, no better than no change), and oxynitrides, the interface's own dipole and the other properties are unchecked.", "properties": {"barrier for holes": {"bar": "missed, with an error in a change of 0.63 eV, where 0.5 was allowed and predicting no change gives 1.03", "least_change_taken_as_resolved": "0.65 eV"}}, "failed": {"barrier for electrons": "an error in a change of 1.63 eV, against a bar of 0.50 and 1.60 for predicting no change"}}, "caveats": ["The hybrid's gaps of these glasses can miss those of real films by about 2 eV either way. Silica's is 9.9 eV against a measured 8.9 (Afanas'ev and Stesmans, 2000), and MgO's barriers on GaN are 2.3 eV for holes and 0.1 for electrons, against a measured 1.2 and 2.8 (Supardan and colleagues, 2019)."], "caution": "Some of these results are doubtful; see the notes after them.", "quench_ps": 13.8, "barriers_ev": {"electrons": -0.319, "holes": 2.218}, "r2scan_gap_at_one_k_point_ev": 1.343, "largest_force_left_ev_angstrom": 0.049, "structure_from_learned_potential": {"lattice_angstrom": [[9.228, 5.328, 0.0], [-9.228, 5.328, 0.0], [0.0, 0.0, 43.887]], "sites_fractional": [["Si", 0.9958, 0.4983, 0.6255], ["Si", 0.1655, 0.831, 0.6258], ["Si", 0.9956, 0.9999, 0.6254], ["Si", 0.1668, 0.3303, 0.6257], ["Si", 0.3288, 0.6596, 0.6258], ["Si", 0.3277, 0.1616, 0.625], ["Si", 0.498, 0.4988, 0.6235], ["Si", 0.6665, 0.8318, 0.6253], ["Si", 0.4982, 0.9996, 0.6242], ["Si", 0.6668, 0.3316, 0.6241], ["Si", 0.8294, 0.6617, 0.6252], ["Si", 0.8284, 0.1623, 0.625], ["C", 0.1646, 0.6638, 0.6111], ["C", 0.3306, 0.9969, 0.6103], ["C", 0.1627, 0.1639, 0.61], ["C", 0.3307, 0.4963, 0.6098], ["C", 0.497, 0.8297, 0.6118], ["C", 0.498, 0.3307, 0.6111], ["C", 0.6655, 0.6652, 0.6102], ["C", 0.8302, 0.998, 0.61], ["C", 0.6653, 0.1653, 0.6094], ["C", 0.8314, 0.4985, 0.6097], ["C", 0.9972, 0.8314, 0.6119], ["C", 0.9984, 0.3311, 0.612], ["Si", 0.1664, 0.6662, 0.5677], ["Si", 0.3326, 0.9993, 0.5674], ["Si", 0.1657, 0.1662, 0.5674], ["Si", 0.3326, 0.4992, 0.5671], ["Si", 0.4993, 0.8325, 0.5679], ["Si", 0.4995, 0.3327, 0.5675], ["Si", 0.6667, 0.6666, 0.5672], ["Si", 0.8328, 0.9998, 0.5672], ["Si", 0.6666, 0.1666, 0.5669], ["Si", 0.8331, 0.4999, 0.5671], ["Si", 0.9995, 0.8331, 0.5679], ["Si", 0.9998, 0.3329, 0.5679], ["C", 0.1667, 0.5, 0.5528], ["C", 0.3333, 0.8333, 0.5528], ["C", 0.1667, 1.0, 0.5528], ["C", 0.3333, 0.3333, 0.5528], ["C", 0.5, 0.6667, 0.5528], ["C", 0.5, 0.1667, 0.5528], ["C", 0.6667, 0.5, 0.5528], ["C", 0.8333, 0.8333, 0.5528], ["C", 0.6667, 1.0, 0.5528], ["C", 0.8333, 0.3333, 0.5528], ["C", 0.0, 0.6667, 0.5528], ["C", 0.0, 0.1667, 0.5528], ["Si", 0.1667, 0.5, 0.5097], ["Si", 0.3333, 0.8333, 0.5097], ["Si", 0.1667, 1.0, 0.5097], ["Si", 0.3333, 0.3333, 0.5097], ["Si", 0.5, 0.6667, 0.5097], ["Si", 0.5, 0.1667, 0.5097], ["Si", 0.6667, 0.5, 0.5097], ["Si", 0.8333, 0.8333, 0.5097], ["Si", 0.6667, 1.0, 0.5097], ["Si", 0.8333, 0.3333, 0.5097], ["Si", 0.0, 0.6667, 0.5097], ["Si", 0.0, 0.1667, 0.5097], ["C", 0.1667, 0.6667, 0.4953], ["C", 0.3333, 0.0, 0.4953], ["C", 0.1667, 0.1667, 0.4953], ["C", 0.3333, 0.5, 0.4953], ["C", 0.5, 0.8333, 0.4953], ["C", 0.5, 0.3333, 0.4953], ["C", 0.6667, 0.6667, 0.4953], ["C", 0.8333, 0.0, 0.4953], ["C", 0.6667, 0.1667, 0.4953], ["C", 0.8333, 0.5, 0.4953], ["C", 0.0, 0.8333, 0.4953], ["C", 0.0, 0.3333, 0.4953], ["Si", 0.1667, 0.6667, 0.4523], ["Si", 0.3333, 0.0, 0.4523], ["Si", 0.1667, 0.1667, 0.4523], ["Si", 0.3333, 0.5, 0.4523], ["Si", 0.5, 0.8333, 0.4523], ["Si", 0.5, 0.3333, 0.4523], ["Si", 0.6667, 0.6667, 0.4523], ["Si", 0.8333, 0.0, 0.4523], ["Si", 0.6667, 0.1667, 0.4523], ["Si", 0.8333, 0.5, 0.4523], ["Si", 0.0, 0.8333, 0.4523], ["Si", 0.0, 0.3333, 0.4523], ["C", 1.0, 0.5, 0.4381], ["C", 0.1667, 0.8333, 0.4381], ["C", 0.0, 0.0, 0.4381], ["C", 0.1667, 0.3333, 0.4381], ["C", 0.3333, 0.6667, 0.4381], ["C", 0.3333, 0.1667, 0.4381], ["C", 0.5, 0.5, 0.4381], ["C", 0.6667, 0.8333, 0.4381], ["C", 0.5, 1.0, 0.4381], ["C", 0.6667, 0.3333, 0.4381], ["C", 0.8333, 0.6667, 0.4381], ["C", 0.8333, 0.1667, 0.4381], ["Si", 1.0, 0.5, 0.3949], ["Si", 0.1667, 0.8333, 0.3949], ["Si", 0.0, 0.0, 0.3949], ["Si", 0.1667, 0.3333, 0.3949], ["Si", 0.3333, 0.6667, 0.3949], ["Si", 0.3333, 0.1667, 0.3949], ["Si", 0.5, 0.5, 0.3949], ["Si", 0.6667, 0.8333, 0.3949], ["Si", 0.5, 1.0, 0.3949], ["Si", 0.6667, 0.3333, 0.3949], ["Si", 0.8333, 0.6667, 0.3949], ["Si", 0.8333, 0.1667, 0.3949], ["C", 0.1667, 0.6667, 0.3806], ["C", 0.3333, 0.0, 0.3806], ["C", 0.1667, 0.1667, 0.3806], ["C", 0.3333, 0.5, 0.3806], ["C", 0.5, 0.8333, 0.3806], ["C", 0.5, 0.3333, 0.3806], ["C", 0.6667, 0.6667, 0.3806], ["C", 0.8333, 0.0, 0.3806], ["C", 0.6667, 0.1667, 0.3806], ["C", 0.8333, 0.5, 0.3806], ["C", 0.0, 0.8333, 0.3806], ["C", 0.0, 0.3333, 0.3806], ["H", 0.1667, 0.6667, 0.3562], ["H", 0.3333, 0.0, 0.3562], ["H", 0.1667, 0.1667, 0.3562], ["H", 0.3333, 0.5, 0.3562], ["H", 0.5, 0.8333, 0.3562], ["H", 0.5, 0.3333, 0.3562], ["H", 0.6667, 0.6667, 0.3562], ["H", 0.8333, 0.0, 0.3562], ["H", 0.6667, 0.1667, 0.3562], ["H", 0.8333, 0.5, 0.3562], ["H", 0.0, 0.8333, 0.3562], ["H", 0.0, 0.3333, 0.3562], ["Si", 0.0025, 0.5085, 0.0003], ["Si", 0.1712, 0.8408, 0.0009], ["Si", 0.9995, 0.0071, 0.9989], ["Si", 0.164, 0.3379, 0.9995], ["Si", 0.3338, 0.6698, 0.0016], ["Si", 0.3336, 0.171, 0.0005], ["Si", 0.4982, 0.4988, 0.9993], ["Si", 0.6652, 0.835, 0.0001], ["Si", 0.502, 0.0073, 0.0002], ["Si", 0.6686, 0.3347, 0.9984], ["Si", 0.8382, 0.6734, 0.9995], ["Si", 0.8321, 0.1698, 0.002], ["C", 0.1682, 0.6725, 0.0152], ["C", 0.3354, 0.0053, 0.015], ["C", 0.1664, 0.1722, 0.0137], ["C", 0.333, 0.5012, 0.0142], ["C", 0.5004, 0.8379, 0.0141], ["C", 0.5025, 0.3355, 0.0138], ["C", 0.6667, 0.6676, 0.0132], ["C", 0.8324, 0.0017, 0.0145], ["C", 0.6672, 0.1706, 0.0151], ["C", 0.8334, 0.5034, 0.0134], ["C", 0.003, 0.8409, 0.0139], ["C", 1.0, 0.3389, 0.0145], ["Si", 0.1667, 0.6676, 0.0578], ["Si", 0.3337, 0.0009, 0.0576], ["Si", 0.1665, 0.1676, 0.057], ["Si", 0.3331, 0.4996, 0.0573], ["Si", 0.5001, 0.8344, 0.0573], ["Si", 0.5008, 0.3337, 0.057], ["Si", 0.6666, 0.6665, 0.0568], ["Si", 0.8332, 0.9999, 0.0574], ["Si", 0.6665, 0.1675, 0.0576], ["Si", 0.833, 0.5002, 0.0569], ["Si", 0.0006, 0.835, 0.0571], ["Si", 0.0003, 0.3346, 0.0575], ["C", 0.1667, 0.5, 0.0716], ["C", 0.3333, 0.8333, 0.0716], ["C", 0.1667, 1.0, 0.0716], ["C", 0.3333, 0.3333, 0.0716], ["C", 0.5, 0.6667, 0.0716], ["C", 0.5, 0.1667, 0.0716], ["C", 0.6667, 0.5, 0.0716], ["C", 0.8333, 0.8333, 0.0716], ["C", 0.6667, 1.0, 0.0716], ["C", 0.8333, 0.3333, 0.0716], ["C", 0.0, 0.6667, 0.0716], ["C", 0.0, 0.1667, 0.0716], ["Si", 0.1667, 0.5, 0.1147], ["Si", 0.3333, 0.8333, 0.1147], ["Si", 0.1667, 1.0, 0.1147], ["Si", 0.3333, 0.3333, 0.1147], ["Si", 0.5, 0.6667, 0.1147], ["Si", 0.5, 0.1667, 0.1147], ["Si", 0.6667, 0.5, 0.1147], ["Si", 0.8333, 0.8333, 0.1147], ["Si", 0.6667, 1.0, 0.1147], ["Si", 0.8333, 0.3333, 0.1147], ["Si", 0.0, 0.6667, 0.1147], ["Si", 0.0, 0.1667, 0.1147], ["C", 0.1667, 0.6667, 0.1291], ["C", 0.3333, 0.0, 0.1291], ["C", 0.1667, 0.1667, 0.1291], ["C", 0.3333, 0.5, 0.1291], ["C", 0.5, 0.8333, 0.1291], ["C", 0.5, 0.3333, 0.1291], ["C", 0.6667, 0.6667, 0.1291], ["C", 0.8333, 0.0, 0.1291], ["C", 0.6667, 0.1667, 0.1291], ["C", 0.8333, 0.5, 0.1291], ["C", 0.0, 0.8333, 0.1291], ["C", 0.0, 0.3333, 0.1291], ["Si", 0.1667, 0.6667, 0.1721], ["Si", 0.3333, 0.0, 0.1721], ["Si", 0.1667, 0.1667, 0.1721], ["Si", 0.3333, 0.5, 0.1721], ["Si", 0.5, 0.8333, 0.1721], ["Si", 0.5, 0.3333, 0.1721], ["Si", 0.6667, 0.6667, 0.1721], ["Si", 0.8333, 0.0, 0.1721], ["Si", 0.6667, 0.1667, 0.1721], ["Si", 0.8333, 0.5, 0.1721], ["Si", 0.0, 0.8333, 0.1721], ["Si", 0.0, 0.3333, 0.1721], ["C", 1.0, 0.5, 0.1863], ["C", 0.1667, 0.8333, 0.1863], ["C", 0.0, 0.0, 0.1863], ["C", 0.1667, 0.3333, 0.1863], ["C", 0.3333, 0.6667, 0.1863], ["C", 0.3333, 0.1667, 0.1863], ["C", 0.5, 0.5, 0.1863], ["C", 0.6667, 0.8333, 0.1863], ["C", 0.5, 1.0, 0.1863], ["C", 0.6667, 0.3333, 0.1863], ["C", 0.8333, 0.6667, 0.1863], ["C", 0.8333, 0.1667, 0.1863], ["Si", 1.0, 0.5, 0.2295], ["Si", 0.1667, 0.8333, 0.2295], ["Si", 0.0, 0.0, 0.2295], ["Si", 0.1667, 0.3333, 0.2295], ["Si", 0.3333, 0.6667, 0.2295], ["Si", 0.3333, 0.1667, 0.2295], ["Si", 0.5, 0.5, 0.2295], ["Si", 0.6667, 0.8333, 0.2295], ["Si", 0.5, 1.0, 0.2295], ["Si", 0.6667, 0.3333, 0.2295], ["Si", 0.8333, 0.6667, 0.2295], ["Si", 0.8333, 0.1667, 0.2295], ["C", 0.1667, 0.6667, 0.2439], ["C", 0.3333, 0.0, 0.2439], ["C", 0.1667, 0.1667, 0.2439], ["C", 0.3333, 0.5, 0.2439], ["C", 0.5, 0.8333, 0.2439], ["C", 0.5, 0.3333, 0.2439], ["C", 0.6667, 0.6667, 0.2439], ["C", 0.8333, 0.0, 0.2439], ["C", 0.6667, 0.1667, 0.2439], ["C", 0.8333, 0.5, 0.2439], ["C", 0.0, 0.8333, 0.2439], ["C", 0.0, 0.3333, 0.2439], ["H", 0.1667, 0.6667, 0.2682], ["H", 0.3333, 0.0, 0.2682], ["H", 0.1667, 0.1667, 0.2682], ["H", 0.3333, 0.5, 0.2682], ["H", 0.5, 0.8333, 0.2682], ["H", 0.5, 0.3333, 0.2682], ["H", 0.6667, 0.6667, 0.2682], ["H", 0.8333, 0.0, 0.2682], ["H", 0.6667, 0.1667, 0.2682], ["H", 0.8333, 0.5, 0.2682], ["H", 0.0, 0.8333, 0.2682], ["H", 0.0, 0.3333, 0.2682], ["O", 0.8833, 0.826, 0.9071], ["Ti", 0.1517, 0.8203, 0.7042], ["O", 0.4336, 0.082, 0.8487], ["Zr", 0.3386, 0.0334, 0.9331], ["O", 0.3095, 0.1525, 0.6613], ["O", 0.7774, 0.0393, 0.9129], ["O", 0.187, 0.9583, 0.7976], ["Ti", 0.8503, 0.329, 0.7543], ["O", 0.5115, 0.0203, 0.6611], ["O", 0.9299, 0.3291, 0.9151], ["O", 0.4991, 0.5129, 0.6613], ["O", 0.6383, 0.5748, 0.7939], ["O", 0.3217, 0.6323, 0.6628], ["O", 0.6412, 0.6123, 0.9142], ["Ti", 0.8497, 0.5027, 0.6906], ["O", 0.0539, 0.4131, 0.7489], ["O", 0.699, 0.3728, 0.7634], ["O", 0.7997, 0.7672, 0.8539], ["Zr", 0.9881, 0.1718, 0.932], ["O", 0.9785, 0.5016, 0.6624], ["O", 0.144, 0.3415, 0.9614], ["O", 0.56, 0.4591, 0.8715], ["O", 0.3255, 0.499, 0.8525], ["Ti", 0.7418, 0.7623, 0.8123], ["O", 0.5142, 0.1598, 0.713], ["O", 0.1031, 0.4914, 0.8672], ["Ti", 0.2984, 0.6226, 0.8776], ["O", 0.1843, 0.8521, 0.9631], ["O", 0.3399, 0.3313, 0.7132], ["Zr", 0.0121, 0.7375, 0.9304], ["O", 0.8132, 0.6419, 0.6628], ["O", 0.98, 0.0705, 0.8412], ["O", 0.0635, 0.3035, 0.8079], ["O", 0.5646, 0.328, 0.8245], ["O", 0.4788, 0.6249, 0.7128], ["O", 0.9796, 0.6505, 0.7141], ["O", 0.4805, 0.4781, 0.9624], ["Zr", 0.523, 0.9571, 0.8665], ["Ti", 0.9003, 0.3999, 0.875], ["O", 0.1557, 0.9817, 0.7162], ["O", 0.6742, 0.321, 0.9609], ["O", 0.1871, 0.6772, 0.8009], ["O", 0.6773, 0.0164, 0.8368], ["Ti", 0.1768, 0.5402, 0.9395], ["O", 0.3983, 0.3213, 0.7783], ["O", 0.9887, 0.1432, 0.7126], ["O", 0.1904, 0.6715, 0.9121], ["O", 0.2975, 0.4945, 0.9117], ["Ti", 0.3937, 0.731, 0.8062], ["Zr", 0.1176, 0.2941, 0.8521], ["O", 0.3235, 0.5427, 0.7898], ["Zr", 0.1699, 0.1512, 0.6931], ["Zr", 0.6992, 0.1893, 0.9312], ["O", 0.9887, 0.0142, 0.6627], ["Ti", 0.5282, 0.2653, 0.8681], ["O", 0.8647, 0.6899, 0.9629], ["O", 0.6695, 0.0317, 0.7138], ["O", 0.8103, 0.3324, 0.7123], ["O", 0.1559, 0.9343, 0.9087], ["Zr", 0.4358, 0.4634, 0.8148], ["O", 0.4574, 0.1171, 0.7678], ["O", 0.3294, 0.1671, 0.9633], ["Ti", 0.1145, 0.4722, 0.786], ["O", 0.5055, 0.0259, 0.963], ["O", 0.1849, 0.3329, 0.6633], ["O", 0.8295, 0.1703, 0.9648], ["O", 0.9299, 0.4537, 0.7923], ["O", 0.4124, 0.2323, 0.9048], ["O", 0.666, 0.4921, 0.713], ["O", 0.6811, 0.3306, 0.6616], ["O", 0.5063, 0.7806, 0.8936], ["O", 0.0932, 0.1692, 0.8938], ["Ti", 0.6507, 0.1619, 0.6851], ["O", 0.7995, 0.8535, 0.7162], ["O", 0.6834, 0.8323, 0.6624], ["O", 0.0883, 0.833, 0.852], ["O", 0.8999, 0.7085, 0.8027], ["O", 0.1679, 0.828, 0.6628], ["Zr", 0.6739, 0.675, 0.6944], ["O", 0.8226, 0.5045, 0.8504], ["Zr", 0.3681, 0.1459, 0.8048], ["Zr", 0.0165, 0.9511, 0.8722], ["O", 0.5043, 0.0372, 0.9078], ["O", 0.6876, 0.2791, 0.8876], ["O", 0.8091, 0.1473, 0.6625], ["O", 0.3226, 0.6572, 0.9645], ["O", 0.2893, 0.2572, 0.8348], ["Zr", 0.4482, 0.4337, 0.9185], ["O", 0.8083, 0.9335, 0.7952], ["O", 0.8849, 0.5708, 0.9032], ["O", 0.9955, 0.0284, 0.9618], ["O", 0.6564, 0.829, 0.963], ["O", 0.3541, 0.7786, 0.8482], ["Zr", 0.7604, 0.4785, 0.8039], ["O", 0.3082, 0.8323, 0.7242], ["O", 0.5469, 0.706, 0.8229], ["O", 0.8912, 0.2588, 0.8519], ["Ti", 0.3522, 0.5025, 0.6862], ["Zr", 0.4901, 0.9793, 0.7413], ["Ti", 0.0917, 0.783, 0.8128], ["O", 0.0243, 0.5341, 0.963], ["Ti", 0.7606, 0.6068, 0.8794], ["O", 0.7903, 0.1685, 0.7781], ["Zr", 0.6817, 0.8213, 0.9196], ["Ti", 0.842, 0.1047, 0.8132], ["O", 0.4829, 0.8704, 0.7803], ["Zr", 0.5062, 0.3192, 0.7371], ["Ti", 0.8334, 0.0125, 0.6942]]}, "structure_after_r2scan": {"lattice_angstrom": [[9.228, 5.328, 0.0], [-9.228, 5.328, 0.0], [0.0, 0.0, 43.887]], "sites_fractional": [["Si", 0.9972, 0.498, 0.6247], ["Si", 0.1669, 0.8309, 0.6252], ["Si", 0.997, 0.9993, 0.6249], ["Si", 0.1682, 0.3301, 0.6253], ["Si", 0.3301, 0.6597, 0.6253], ["Si", 0.3291, 0.1614, 0.6246], ["Si", 0.499, 0.4986, 0.623], ["Si", 0.668, 0.8312, 0.625], ["Si", 0.4995, 0.9996, 0.6238], ["Si", 0.6681, 0.3308, 0.6238], ["Si", 0.8303, 0.6605, 0.6248], ["Si", 0.8298, 0.1615, 0.6244], ["C", 0.1658, 0.6639, 0.6109], ["C", 0.332, 0.9969, 0.6101], ["C", 0.1642, 0.1638, 0.6099], ["C", 0.3319, 0.4964, 0.6096], ["C", 0.4985, 0.8297, 0.6117], ["C", 0.4993, 0.3305, 0.6111], ["C", 0.6666, 0.6647, 0.61], ["C", 0.8316, 0.9975, 0.6098], ["C", 0.6665, 0.1649, 0.6092], ["C", 0.8323, 0.4978, 0.6095], ["C", 0.9982, 0.8309, 0.6118], ["C", 0.9997, 0.3307, 0.6119], ["Si", 0.1667, 0.6662, 0.5675], ["Si", 0.3328, 0.9992, 0.5672], ["Si", 0.1659, 0.1662, 0.5672], ["Si", 0.3327, 0.4992, 0.5669], ["Si", 0.4996, 0.8324, 0.5677], ["Si", 0.4998, 0.3327, 0.5674], ["Si", 0.6669, 0.6665, 0.5671], ["Si", 0.833, 0.9996, 0.5671], ["Si", 0.6668, 0.1665, 0.5668], ["Si", 0.8331, 0.4997, 0.5669], ["Si", 0.9996, 0.8329, 0.5678], ["Si", 0.0, 0.3327, 0.5678], ["C", 0.1667, 0.5, 0.5528], ["C", 0.3333, 0.8333, 0.5528], ["C", 0.1667, 1.0, 0.5528], ["C", 0.3333, 0.3333, 0.5528], ["C", 0.5, 0.6667, 0.5528], ["C", 0.5, 0.1667, 0.5528], ["C", 0.6667, 0.5, 0.5528], ["C", 0.8333, 0.8333, 0.5528], ["C", 0.6667, 1.0, 0.5528], ["C", 0.8333, 0.3333, 0.5528], ["C", 0.0, 0.6667, 0.5528], ["C", 0.0, 0.1667, 0.5528], ["Si", 0.1667, 0.5, 0.5097], ["Si", 0.3333, 0.8333, 0.5097], ["Si", 0.1667, 1.0, 0.5097], ["Si", 0.3333, 0.3333, 0.5097], ["Si", 0.5, 0.6667, 0.5097], ["Si", 0.5, 0.1667, 0.5097], ["Si", 0.6667, 0.5, 0.5097], ["Si", 0.8333, 0.8333, 0.5097], ["Si", 0.6667, 1.0, 0.5097], ["Si", 0.8333, 0.3333, 0.5097], ["Si", 0.0, 0.6667, 0.5097], ["Si", 0.0, 0.1667, 0.5097], ["C", 0.1667, 0.6667, 0.4953], ["C", 0.3333, 0.0, 0.4953], ["C", 0.1667, 0.1667, 0.4953], ["C", 0.3333, 0.5, 0.4953], ["C", 0.5, 0.8333, 0.4953], ["C", 0.5, 0.3333, 0.4953], ["C", 0.6667, 0.6667, 0.4953], ["C", 0.8333, 0.0, 0.4953], ["C", 0.6667, 0.1667, 0.4953], ["C", 0.8333, 0.5, 0.4953], ["C", 0.0, 0.8333, 0.4953], ["C", 0.0, 0.3333, 0.4953], ["Si", 0.1667, 0.6667, 0.4523], ["Si", 0.3333, 0.0, 0.4523], ["Si", 0.1667, 0.1667, 0.4523], ["Si", 0.3333, 0.5, 0.4523], ["Si", 0.5, 0.8333, 0.4523], ["Si", 0.5, 0.3333, 0.4523], ["Si", 0.6667, 0.6667, 0.4523], ["Si", 0.8333, 0.0, 0.4523], ["Si", 0.6667, 0.1667, 0.4523], ["Si", 0.8333, 0.5, 0.4523], ["Si", 0.0, 0.8333, 0.4523], ["Si", 0.0, 0.3333, 0.4523], ["C", 1.0, 0.5, 0.4381], ["C", 0.1667, 0.8333, 0.4381], ["C", 0.0, 0.0, 0.4381], ["C", 0.1667, 0.3333, 0.4381], ["C", 0.3333, 0.6667, 0.4381], ["C", 0.3333, 0.1667, 0.4381], ["C", 0.5, 0.5, 0.4381], ["C", 0.6667, 0.8333, 0.4381], ["C", 0.5, 1.0, 0.4381], ["C", 0.6667, 0.3333, 0.4381], ["C", 0.8333, 0.6667, 0.4381], ["C", 0.8333, 0.1667, 0.4381], ["Si", 1.0, 0.5, 0.3949], ["Si", 0.1667, 0.8333, 0.3949], ["Si", 0.0, 0.0, 0.3949], ["Si", 0.1667, 0.3333, 0.3949], ["Si", 0.3333, 0.6667, 0.3949], ["Si", 0.3333, 0.1667, 0.3949], ["Si", 0.5, 0.5, 0.3949], ["Si", 0.6667, 0.8333, 0.3949], ["Si", 0.5, 1.0, 0.3949], ["Si", 0.6667, 0.3333, 0.3949], ["Si", 0.8333, 0.6667, 0.3949], ["Si", 0.8333, 0.1667, 0.3949], ["C", 0.1667, 0.6667, 0.3806], ["C", 0.3333, 0.0, 0.3806], ["C", 0.1667, 0.1667, 0.3806], ["C", 0.3333, 0.5, 0.3806], ["C", 0.5, 0.8333, 0.3806], ["C", 0.5, 0.3333, 0.3806], ["C", 0.6667, 0.6667, 0.3806], ["C", 0.8333, 0.0, 0.3806], ["C", 0.6667, 0.1667, 0.3806], ["C", 0.8333, 0.5, 0.3806], ["C", 0.0, 0.8333, 0.3806], ["C", 0.0, 0.3333, 0.3806], ["H", 0.1667, 0.6667, 0.3562], ["H", 0.3333, 0.0, 0.3562], ["H", 0.1667, 0.1667, 0.3562], ["H", 0.3333, 0.5, 0.3562], ["H", 0.5, 0.8333, 0.3562], ["H", 0.5, 0.3333, 0.3562], ["H", 0.6667, 0.6667, 0.3562], ["H", 0.8333, 0.0, 0.3562], ["H", 0.6667, 0.1667, 0.3562], ["H", 0.8333, 0.5, 0.3562], ["H", 0.0, 0.8333, 0.3562], ["H", 0.0, 0.3333, 0.3562], ["Si", 0.0028, 0.5071, 0.9998], ["Si", 0.1712, 0.8388, 0.0008], ["Si", 0.9994, 0.0045, 0.999], ["Si", 0.1638, 0.3357, 0.9993], ["Si", 0.3342, 0.6684, 0.0016], ["Si", 0.3338, 0.1697, 0.9997], ["Si", 0.4987, 0.4981, 0.9997], ["Si", 0.6654, 0.833, 0.0002], ["Si", 0.5017, 0.0052, 0.0], ["Si", 0.6689, 0.333, 0.9981], ["Si", 0.8372, 0.6714, 0.9994], ["Si", 0.832, 0.1674, 0.0017], ["C", 0.1684, 0.6708, 0.015], ["C", 0.3353, 0.0042, 0.0146], ["C", 0.1668, 0.1704, 0.0134], ["C", 0.3327, 0.4999, 0.0142], ["C", 0.5005, 0.8365, 0.014], ["C", 0.5026, 0.334, 0.0135], ["C", 0.6669, 0.6664, 0.0134], ["C", 0.8326, 0.0001, 0.0144], ["C", 0.6674, 0.1689, 0.0148], ["C", 0.8337, 0.502, 0.013], ["C", 0.0028, 0.8387, 0.0137], ["C", 0.9996, 0.3373, 0.014], ["Si", 0.1667, 0.6673, 0.0577], ["Si", 0.3337, 0.0008, 0.0574], ["Si", 0.1666, 0.1674, 0.0569], ["Si", 0.3329, 0.4992, 0.0573], ["Si", 0.5001, 0.8341, 0.0573], ["Si", 0.5008, 0.3332, 0.0569], ["Si", 0.6667, 0.6662, 0.0569], ["Si", 0.8331, 0.9996, 0.0574], ["Si", 0.6665, 0.1671, 0.0575], ["Si", 0.833, 0.4998, 0.0568], ["Si", 0.0005, 0.8346, 0.057], ["Si", 0.0001, 0.3343, 0.0573], ["C", 0.1667, 0.5, 0.0716], ["C", 0.3333, 0.8333, 0.0716], ["C", 0.1667, 1.0, 0.0716], ["C", 0.3333, 0.3333, 0.0716], ["C", 0.5, 0.6667, 0.0716], ["C", 0.5, 0.1667, 0.0716], ["C", 0.6667, 0.5, 0.0716], ["C", 0.8333, 0.8333, 0.0716], ["C", 0.6667, 1.0, 0.0716], ["C", 0.8333, 0.3333, 0.0716], ["C", 0.0, 0.6667, 0.0716], ["C", 0.0, 0.1667, 0.0716], ["Si", 0.1667, 0.5, 0.1147], ["Si", 0.3333, 0.8333, 0.1147], ["Si", 0.1667, 1.0, 0.1147], ["Si", 0.3333, 0.3333, 0.1147], ["Si", 0.5, 0.6667, 0.1147], ["Si", 0.5, 0.1667, 0.1147], ["Si", 0.6667, 0.5, 0.1147], ["Si", 0.8333, 0.8333, 0.1147], ["Si", 0.6667, 1.0, 0.1147], ["Si", 0.8333, 0.3333, 0.1147], ["Si", 0.0, 0.6667, 0.1147], ["Si", 0.0, 0.1667, 0.1147], ["C", 0.1667, 0.6667, 0.1291], ["C", 0.3333, 0.0, 0.1291], ["C", 0.1667, 0.1667, 0.1291], ["C", 0.3333, 0.5, 0.1291], ["C", 0.5, 0.8333, 0.1291], ["C", 0.5, 0.3333, 0.1291], ["C", 0.6667, 0.6667, 0.1291], ["C", 0.8333, 0.0, 0.1291], ["C", 0.6667, 0.1667, 0.1291], ["C", 0.8333, 0.5, 0.1291], ["C", 0.0, 0.8333, 0.1291], ["C", 0.0, 0.3333, 0.1291], ["Si", 0.1667, 0.6667, 0.1721], ["Si", 0.3333, 0.0, 0.1721], ["Si", 0.1667, 0.1667, 0.1721], ["Si", 0.3333, 0.5, 0.1721], ["Si", 0.5, 0.8333, 0.1721], ["Si", 0.5, 0.3333, 0.1721], ["Si", 0.6667, 0.6667, 0.1721], ["Si", 0.8333, 0.0, 0.1721], ["Si", 0.6667, 0.1667, 0.1721], ["Si", 0.8333, 0.5, 0.1721], ["Si", 0.0, 0.8333, 0.1721], ["Si", 0.0, 0.3333, 0.1721], ["C", 1.0, 0.5, 0.1863], ["C", 0.1667, 0.8333, 0.1863], ["C", 0.0, 0.0, 0.1863], ["C", 0.1667, 0.3333, 0.1863], ["C", 0.3333, 0.6667, 0.1863], ["C", 0.3333, 0.1667, 0.1863], ["C", 0.5, 0.5, 0.1863], ["C", 0.6667, 0.8333, 0.1863], ["C", 0.5, 1.0, 0.1863], ["C", 0.6667, 0.3333, 0.1863], ["C", 0.8333, 0.6667, 0.1863], ["C", 0.8333, 0.1667, 0.1863], ["Si", 1.0, 0.5, 0.2295], ["Si", 0.1667, 0.8333, 0.2295], ["Si", 0.0, 0.0, 0.2295], ["Si", 0.1667, 0.3333, 0.2295], ["Si", 0.3333, 0.6667, 0.2295], ["Si", 0.3333, 0.1667, 0.2295], ["Si", 0.5, 0.5, 0.2295], ["Si", 0.6667, 0.8333, 0.2295], ["Si", 0.5, 1.0, 0.2295], ["Si", 0.6667, 0.3333, 0.2295], ["Si", 0.8333, 0.6667, 0.2295], ["Si", 0.8333, 0.1667, 0.2295], ["C", 0.1667, 0.6667, 0.2439], ["C", 0.3333, 0.0, 0.2439], ["C", 0.1667, 0.1667, 0.2439], ["C", 0.3333, 0.5, 0.2439], ["C", 0.5, 0.8333, 0.2439], ["C", 0.5, 0.3333, 0.2439], ["C", 0.6667, 0.6667, 0.2439], ["C", 0.8333, 0.0, 0.2439], ["C", 0.6667, 0.1667, 0.2439], ["C", 0.8333, 0.5, 0.2439], ["C", 0.0, 0.8333, 0.2439], ["C", 0.0, 0.3333, 0.2439], ["H", 0.1667, 0.6667, 0.2682], ["H", 0.3333, 0.0, 0.2682], ["H", 0.1667, 0.1667, 0.2682], ["H", 0.3333, 0.5, 0.2682], ["H", 0.5, 0.8333, 0.2682], ["H", 0.5, 0.3333, 0.2682], ["H", 0.6667, 0.6667, 0.2682], ["H", 0.8333, 0.0, 0.2682], ["H", 0.6667, 0.1667, 0.2682], ["H", 0.8333, 0.5, 0.2682], ["H", 0.0, 0.8333, 0.2682], ["H", 0.0, 0.3333, 0.2682], ["O", 0.8864, 0.8188, 0.9071], ["Ti", 0.1579, 0.8186, 0.7035], ["O", 0.4387, 0.0685, 0.8479], ["Zr", 0.3388, 0.0262, 0.933], ["O", 0.3122, 0.152, 0.661], ["O", 0.7756, 0.0271, 0.9126], ["O", 0.1949, 0.9405, 0.7944], ["Ti", 0.8598, 0.3197, 0.7534], ["O", 0.5137, 0.0204, 0.6608], ["O", 0.9269, 0.3168, 0.9147], ["O", 0.4992, 0.5127, 0.661], ["O", 0.6449, 0.561, 0.7937], ["O", 0.3228, 0.6317, 0.6624], ["O", 0.6406, 0.598, 0.9124], ["Ti", 0.8559, 0.5014, 0.6901], ["O", 0.0648, 0.4026, 0.7484], ["O", 0.7075, 0.3632, 0.7624], ["O", 0.808, 0.7518, 0.8533], ["Zr", 0.9868, 0.1632, 0.9319], ["O", 0.9819, 0.5016, 0.6617], ["O", 0.1444, 0.3379, 0.961], ["O", 0.5647, 0.4471, 0.8683], ["O", 0.33, 0.4883, 0.8521], ["Ti", 0.7508, 0.7498, 0.8118], ["O", 0.5194, 0.1562, 0.7133], ["O", 0.1072, 0.4745, 0.8675], ["Ti", 0.3041, 0.6117, 0.8778], ["O", 0.1838, 0.8484, 0.9629], ["O", 0.3454, 0.3262, 0.7132], ["Zr", 0.0098, 0.7274, 0.9313], ["O", 0.8132, 0.6379, 0.6625], ["O", 0.9842, 0.0582, 0.8411], ["O", 0.0682, 0.2898, 0.8078], ["O", 0.5706, 0.3121, 0.8235], ["O", 0.48, 0.6209, 0.7126], ["O", 0.9865, 0.6486, 0.7135], ["O", 0.483, 0.4801, 0.9628], ["Zr", 0.5299, 0.9452, 0.8667], ["Ti", 0.9044, 0.3869, 0.8743], ["O", 0.1593, 0.9783, 0.7155], ["O", 0.6746, 0.3175, 0.9604], ["O", 0.1958, 0.6636, 0.8006], ["O", 0.6783, 0.0032, 0.8354], ["Ti", 0.1821, 0.5352, 0.9399], ["O", 0.4036, 0.3089, 0.7787], ["O", 0.9921, 0.1412, 0.7119], ["O", 0.1975, 0.6611, 0.9109], ["O", 0.3029, 0.485, 0.912], ["Ti", 0.4022, 0.7168, 0.806], ["Zr", 0.1233, 0.2823, 0.852], ["O", 0.3318, 0.5282, 0.7902], ["Zr", 0.1739, 0.1492, 0.6928], ["Zr", 0.6979, 0.1821, 0.9314], ["O", 0.9914, 0.0134, 0.6623], ["Ti", 0.5272, 0.2504, 0.8675], ["O", 0.8596, 0.6854, 0.9626], ["O", 0.6749, 0.0285, 0.7131], ["O", 0.8201, 0.331, 0.7118], ["O", 0.1578, 0.9202, 0.9081], ["Zr", 0.4459, 0.4502, 0.8162], ["O", 0.4681, 0.1052, 0.7688], ["O", 0.3315, 0.1667, 0.9623], ["Ti", 0.1237, 0.4595, 0.7858], ["O", 0.5047, 0.0227, 0.9626], ["O", 0.1882, 0.3322, 0.663], ["O", 0.8291, 0.1639, 0.9643], ["O", 0.9387, 0.4435, 0.791], ["O", 0.4135, 0.223, 0.9042], ["O", 0.6698, 0.4884, 0.7127], ["O", 0.6847, 0.3282, 0.6614], ["O", 0.5128, 0.7698, 0.8933], ["O", 0.0932, 0.1593, 0.8939], ["Ti", 0.654, 0.159, 0.6845], ["O", 0.8038, 0.8487, 0.7151], ["O", 0.6857, 0.83, 0.6621], ["O", 0.0977, 0.8294, 0.8501], ["O", 0.9073, 0.6955, 0.8013], ["O", 0.1705, 0.8275, 0.6624], ["Zr", 0.6737, 0.67, 0.6938], ["O", 0.8324, 0.4928, 0.8494], ["Zr", 0.3724, 0.1316, 0.8042], ["Zr", 0.0224, 0.9401, 0.8721], ["O", 0.5041, 0.0296, 0.907], ["O", 0.6895, 0.2715, 0.8871], ["O", 0.8107, 0.1447, 0.6619], ["O", 0.3253, 0.6565, 0.9643], ["O", 0.2948, 0.2431, 0.8356], ["Zr", 0.4497, 0.4215, 0.9202], ["O", 0.8156, 0.921, 0.7947], ["O", 0.8898, 0.5642, 0.9026], ["O", 0.9959, 0.0224, 0.9616], ["O", 0.657, 0.8241, 0.9631], ["O", 0.3614, 0.7661, 0.8481], ["Zr", 0.7665, 0.4644, 0.8029], ["O", 0.3165, 0.8309, 0.7226], ["O", 0.5573, 0.6942, 0.8229], ["O", 0.8924, 0.2457, 0.851], ["Ti", 0.3507, 0.5024, 0.6855], ["Zr", 0.4977, 0.9714, 0.741], ["Ti", 0.0993, 0.7705, 0.8116], ["O", 0.0259, 0.5329, 0.9621], ["Ti", 0.7622, 0.5906, 0.8783], ["O", 0.7997, 0.1578, 0.7773], ["Zr", 0.6867, 0.8099, 0.9203], ["Ti", 0.8471, 0.0924, 0.8129], ["O", 0.4865, 0.8491, 0.7784], ["Zr", 0.5115, 0.3157, 0.7365], ["Ti", 0.8373, 0.0084, 0.6933]]}, "definitions": "The barrier for holes is the channel's valence edge less the insulator's, and that for electrons is the insulator's conduction edge less the channel's. By our own rule, the glass's valence edge passes over one filled level for every 20 anions, which in oxides usually puts it 0.2 to 0.7 eV under the highest, and with nitrogen can put it further. Its conduction edge passes over up to as many empty levels that are spread over fewer than ten atoms.", "notes_on_the_results": {"known_limit": "Against 12 measured cases on GaN and SiC, ten of this method's conduction edges were within about 0.8 eV, as often high as low. MgO's was about 3 eV too low, and that of an oxide of Al and Ti 1.5 eV too high. So a change in the barrier for electrons between insulators was no better than predicting none. "}, "run_times": ["r²SCAN and HSE06 on the channel's crystal (8 atoms): 8 s on 16 vCPUs (Intel Xeon).", "melt, quench and vibrations of the glass with PET-MAD, 6 runs (102 atoms): 2,194 to 2,391 s each on 4 vCPUs (AMD EPYC).", "r²SCAN relaxation of the glass in the DFT code, 6 runs (102 atoms): 197 to 499 s each on 16 vCPUs (AMD EPYC, Intel Xeon).", "levels of the glass in the DFT code, once with HSE06 and twice with dielectric-dependent PBE0, 6 runs (102 atoms): 235 to 351 s each on 16 vCPUs (AMD EPYC, Intel Xeon).", "melt and quench of the insulator on the channel with PET-MAD, 10 runs (276 atoms): 618 to 2,165 s each on 16 vCPUs (AMD EPYC, Intel Xeon).", "r²SCAN relaxation of the stack in the DFT code, 10 runs (372 atoms): 172 to 647 s each on 16 vCPUs (AMD EPYC, Intel Xeon)."]}